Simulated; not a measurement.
{"formula": "BaCaCr2O8", "space_group": "P-3m1", "property": "Seebeck coefficient against doping and temperature", "of": {"carriers": "electrons"}, "method": {"name": "Boltzmann equation at a constant relaxation time, on HSE06's bands with spin–orbit coupling, as our own script fitted them to its levels and r²SCAN's", "program": "The DFT code and BoltzTraP2 26.3.1", "known_error": "In our only tests with gaps over 1 eV in r²SCAN, on three oxides and TiCoSb, whose gaps reach 2.2 eV, it fell short of all 14 measured coefficients, typically by a third."}, "notes": ["BoltzTraP2 interpolated the bands from 40 k-points that symmetry leaves distinct, and misses further points near the edges by about 2 meV.", "Each mass is that of one parabolic band with as many electrons and the same conductivity or Seebeck coefficient.", "The values without an axis are for grains of all orientations side by side.", "While one sign of carrier conducts, the coefficient depends on how the relaxation time changes with energy, and not on its length. The second set of values has scattering in proportion to the density of states, which in doped crystals missed measurements by more, nearly always falling short, and sometimes had the wrong sign.", "Doping only moves the Fermi level in the static crystal's bands, which is crude at 10²¹ per cm³. Phonon drag and polarons are left out, and whether the crystal can be so doped or so heated isn't calculated.", "The remaining notes are on the crystal's structure and ground state.", "In a chromate or an alkali metal's vanadate, the gap in r²SCAN can be too wide, as four were by 15 to 23% in our tests."], "caution": "Some of these results are doubtful; see the notes after them.", "values": {"net_doping_per_cm3": [1e+18, 1e+19, 1e+20, 1e+21], "seebeck_coefficient_microvolt_per_K": {"300 K": [-763, -564, -367, -174], "600 K": [-825, -627, -428, -231], "900 K": [-859, -661, -462, -264]}, "seebeck_coefficient_with_scattering_by_density_of_states_microvolt_per_K": {"300 K": [-685, -487, -292, -117], "600 K": [-786, -588, -390, -197], "900 K": [-834, -636, -438, -242]}, "seebeck_coefficient_by_axis_microvolt_per_K": {"a": {"300 K": [-765, -566, -369, -176], "600 K": [-827, -628, -430, -232], "900 K": [-860, -662, -463, -265]}, "c": {"300 K": [-754, -555, -358, -164], "600 K": [-819, -620, -422, -225], "900 K": [-854, -656, -458, -260]}}, "conductivity_over_relaxation_time_1e18_per_ohm_m_s": {"300 K": [0.0065, 0.065, 0.65, 5.7], "600 K": [0.0038, 0.038, 0.37, 3.5], "900 K": [0.0026, 0.026, 0.26, 2.5]}, "conductivity_over_relaxation_time_by_axis_1e18_per_ohm_m_s": {"a": {"300 K": [0.008, 0.08, 0.79, 7.1], "600 K": [0.0047, 0.047, 0.46, 4.3], "900 K": [0.0033, 0.033, 0.33, 3.1]}, "c": {"300 K": [0.0036, 0.036, 0.35, 3.0], "600 K": [0.0019, 0.019, 0.19, 1.7], "900 K": [0.0013, 0.013, 0.13, 1.2]}}, "fermi_level_above_the_conduction_band_bottom_eV": {"300 K": [-0.17, -0.11, -0.05, 0.02], "600 K": [-0.4, -0.28, -0.16, -0.04], "900 K": [-0.65, -0.47, -0.29, -0.11]}, "conductivity_mass_in_electron_masses": {"300 K": [4.3, 4.3, 4.4, 4.9], "600 K": [7.5, 7.5, 7.6, 8.2], "900 K": [11, 11, 11, 11]}, "seebeck_mass_in_electron_masses": {"300 K": [8.0, 8.0, 8.0, 7.6], "600 K": [6.5, 6.5, 6.5, 6.2], "900 K": [5.7, 5.7, 5.6, 5.5]}, "highest_power_factor_over_relaxation_time_1e10_W_per_m_K2_s": {"300 K": 17, "600 K": 18, "900 K": 17}, "doping_at_that_power_factor_per_cm3": {"300 K": 9e+20, "600 K": 1e+21, "900 K": 1e+21}, "seebeck_coefficient_at_that_power_factor_microvolt_per_K": {"300 K": -186, "600 K": -231, "900 K": -264}, "gap_of_these_bands_eV": 4.19}, "structure": {"cell": {"a": 5.599, "c": 7.658}, "sites": [["Ba", "1a", 0, 0, 0], ["Ca", "1b", 0, 0, 0.5], ["Cr", "2d", "1/3", "2/3", 0.2224], ["O", "2d", "1/3", "2/3", 0.0106], ["O", "6i", 0.1728, 0.8272, 0.291]], "relaxed_in": "r²SCAN", "starting_structure": "a calculated one from the Alexandria database"}, "ground_state": {"method": "r²SCAN", "program": "dft", "energy_above_hull_meV_per_atom": 41, "magnetic_order": "none"}, "notes_on_the_results": {"notes": ["The bands are r²SCAN's, corrected by a fit to HSE06's own levels at 43 k-points. Near the edges the fit misses a point that is left out of it by about 1 meV, on average.", "The bands have a gap of 4.19 eV, against a gap of 3.05 eV in r²SCAN with spin–orbit coupling.", "Within 0.3 eV of their bottom, the conduction bands have minima at Γ (one valley, shared by 2 bands), at M (3 valleys, 0.02 eV higher), at A (one valley, shared by 2 bands, 0.17 eV higher) and at K (2 valleys, 0.24 eV higher). Valleys with a barrier of under 15 meV between them count as one.", "The highest power factor is sought among the dopings of 10¹⁷ to 10²¹ per cm³ that give the coefficient the carriers' own sign, and leave the Fermi level within 0.5 eV of the gap. At 600 and 900 K it is still rising at one of those limits."]}, "run_times": {"this_property": ["r²SCAN+SOC single point with band energies, 3 runs (12 atoms, 48 k-points): from 5 s (bands at 6 k-points) to 18 s (bands at 31 k-points) on 16 vCPUs, summing to 36 s.", "Gaussian-process model of a hybrid's correction to the bands, 3 runs: 1 s each on 4 vCPUs (AMD EPYC), summing to 3 s.", "HSE06+SOC single point with band energies, 2 runs (12 atoms, 18 k-points, light settings): 73 s (bands at 14 k-points) and 2.0 min (bands at 23 k-points) on 16 vCPUs (AMD EPYC).", "BoltzTraP2, band interpolation and Boltzmann transport (12 atoms, 10 bands, 40 irreducible k-points): 4 s on 4 vCPUs (AMD EPYC).", "BoltzTraP2, band interpolation and search for valleys (12 atoms, 10 bands, 40 irreducible k-points): 2 s on 4 vCPUs (AMD EPYC).", "Together these used 62 vCPU-minutes."]}}